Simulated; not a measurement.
{"formula": "CaPH", "space_group": "P2_1/m", "property": "effective masses", "method": {"name": "r²SCAN without spin–orbit coupling or phonons, as the bare bands' conductivity masses, averaged over each edge's carriers at 300 K", "program": "The DFT code and BoltzTraP2 26.3.1", "known_error": "In our tests against HSE06 with spin–orbit coupling, r²SCAN's mean masses were 8% off for the electrons of 12 semiconductors and 13% off for the holes of nine, which were mostly too light."}, "notes": ["A carrier's mass is the harmonic mean over directions.", "The distance to the next band is the least at one k-point, among the states within 0.1 eV of the edge.", "Coordinates of k are in the reciprocal axes of the conventional cell."], "structure": {"cell": {"a": 4.056, "b": 4.418, "c": 5.989, "beta": 97.14}, "sites": [["Ca", "2e", 0.2473, 0.25, 0.2484], ["P", "2e", 0.263, 0.25, 0.7575], ["H", "2e", 0.9574, 0.25, 0.6074]], "relaxed_in": "r²SCAN", "starting_structure": "a calculated one from the Alexandria database"}, "values": {"electron_mass_mₑ": 0.42, "electron_masses_by_direction_mₑ": {"at 6° from the normal to the ab plane": 0.26, "along b": 0.54, "at 6° from a": 0.73}, "electron_density_of_states_mass_mₑ": 0.78, "effective_density_of_conduction_states_at_300_K_per_cm3": 1.7e+19, "conduction_bottom_at": "near k = (0.49, 0.44, −0.01)", "distance_to_the_next_conduction_band_eV": 0.0, "hole_mass_mₑ": 0.47, "hole_masses_by_direction_mₑ": {"along [10−1]": 0.44, "along b": 0.44, "at 22° from [101]": 0.52}, "hole_density_of_states_mass_mₑ": 0.71, "effective_density_of_valence_states_at_300_K_per_cm3": 1.5e+19, "valence_top_at": "Γ", "distance_to_the_next_valence_band_eV": 0.0}, "ground_state": {"method": "r²SCAN", "program": "dft", "energy_above_hull_meV_per_atom": 0, "magnetic_order": "none"}, "notes_on_the_results": {"notes": ["Two bands meet at the valence top, to within 5 meV.", "The remaining notes are on the crystal's structure and ground state.", "At its size, the gap in r²SCAN is typically 20 to 40% too narrow, by our tests, and can be under half the real one."]}, "run_times": {"this_property": ["r²SCAN single point with band energies, 4 runs (6 atoms, 192 k-points): from 4 s (bands at 1 k-point) to 7 s (bands at 242 k-points) on 4 vCPUs (AMD EPYC), summing to 22 s.", "r²SCAN single point with band energies, 2 runs (6 atoms, 192 k-points, bands at 320 k-points): 3 s each on 16 vCPUs (AMD EPYC).", "BoltzTraP2, band interpolation and Boltzmann transport (6 atoms, 4 bands, 604 irreducible k-points): 9 s on 4 vCPUs (Intel Xeon).", "Together these used 3.7 vCPU-minutes."]}}